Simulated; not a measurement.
{"formula": "Na3Ag3CoCl8", "space_group": "R-3m", "property": "band gap", "method": {"name": "HSE06, without phonons or spin–orbit coupling", "program": "dft", "known_error": "In our tests on 44 magnetic insulators of 3d metals, HSE06 missed the measured gap, mostly an edge of absorption, by 0.7 eV on average, and was usually too wide."}, "notes": ["Whether the gap is direct is judged in the zone of the magnetic cell, which is twice as large as the crystal's primitive cell and folds its bands.", "Excitations within a partly filled d shell can absorb light far below this gap.", "The remaining notes are on the crystal's structure and ground state.", "r²SCAN+U can choose the wrong magnetic order, or give one to a crystal that really has none."], "caution": "The crystal's structure or ground state is in some doubt; see the notes after the results.", "structure": {"cell": {"a": 7.9, "c": 18.893}, "sites": [["Na", "9d", 0.5, 0, 0.5], ["Ag", "9e", 0.5, 0, 0], ["Co", "3b", 0, 0, 0.5], ["Cl", "6c", 0, 0, 0.25], ["Cl", "18h", 0.1492, 0.8508, 0.5753]], "relaxed_in": "r²SCAN+U (U = 2.3 eV on Co)", "starting_structure": "a calculated one from the Alexandria database"}, "values": {"band_gap_eV": 3.91, "gap_type": "direct", "least_direct_gap_eV": 3.91, "sizes_of_the_largest_moments_within_atomic_spheres_μB": {"Co": 2.71}}, "ground_state": {"method": "r²SCAN+U", "program": "dft", "energy_above_hull_meV_per_atom": 12, "band_gap_eV": 2.59, "magnetic_order": "antiferromagnetic", "kind_of_order_is_decided_in_this_method": false}, "notes_on_the_results": {"notes": ["The remaining notes are on the crystal's structure and ground state.", "The magnetic order is undecided, since the lowest states are too close to rank with confidence. The spins lie 7.8 Å or more apart and hardly couple, so they would be paramagnetic at all but the lowest temperatures."]}, "run_times": {"this_property": ["HSE06 single point with band energies (30 atoms, 12 k-points, bands at 6 k-points, spin-polarised): 2.9 min on 32 vCPUs (Intel Xeon)."]}}